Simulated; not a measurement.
{"material": "amorphous SiO₂/largely crystalline HfO₂ with an oxide layer of 50% Al and 50% Ge", "family": "dipole layers between amorphous silica and largely crystalline hafnia", "design": {"dopant": "Ge", "codopant": "Al", "share": 50}, "added_cations_1e14_per_cm2": {"Al": 3.63, "Ge": 3.63}, "method": "Learned potentials made this structure. NEP89 quenched the two films, and PET-MAD relaxed them, and then, with every mass set to 25 u, melted the middle of the stack at 5000 K, held it at 3200 K for 4.5 ps, cooled it to 1400 K in 9 ps and then to 100 K, and relaxed it. r²SCAN at 500 eV (PAW, Γ point, dipole correction) then relaxed it for up to 12 steps, towards 0.12 eV/Å. Atoms tagged 0 stayed where the potentials put them, and those tagged 2 moved as one body. The undoped stacks' and crystalline oxides' values were calculated beforehand in the DFT code, with the same PAW files. A threshold shift is the vacuum step of a blank, which is the same stack with a layer of HfO₂, less this stack's.", "check_against_measurements": "This method missed its check: for six elements, differences between mean shifts were 0.32 V off, where 0.25 was allowed and predicting no change gives 0.44. That supports a large change's direction, and not its size. The other quantities are unchecked. Measured with Al alone, in other stacks: +40 mV for each 10¹⁴/cm² (Suarez-Segovia et al., IEEE Electron Device Letters), and +0.12 V for 0.56 nm of its oxide (Zheng et al., IEEE Transactions on Electron Devices, 2022). No measured shift was compared for Ge.", "limits": "There is no silicon channel, gate metal or fixed charge, and the layer was put at the interface by hand. The potentials have no explicit long-range electrostatics. PET-MAD's energies favour large dipoles more than r²SCAN's do, so it probably exaggerates differences between layers. The slab's free faces can set its gap. The melt's height is fixed by an assumed volume for each oxide, which the added thickness mostly repeats.", "note": "This is one small glass. Its step scatters from glass to glass by 0.6 to 1.2 V, depending on the layer, so only the mean of many is a prediction. A state's shares are as the DFT code divides it among the atoms, and another division would give other shares.", "zero_of_the_shifts": "The blank only adds HfO₂ to HfO₂, which should shift nothing, yet its vacuum step lies 0.26 ± 0.05 V from that of the stack with no layer, for an unknown cause. So the zero of these shifts is unsure by about that much, and those from the blank were mostly more negative than the measured ones.", "threshold_shift_of_all_cells_V": {"mean": 0.237, "standard_error": 0.084, "cells": 124, "mean_from_the_stack_with_no_layer": 0.502}, "r2SCAN": {"vacuum_step_hafnia_less_silica_eV": -1.771, "slab_gap_eV": 3.896, "highest_filled_state_shares": {"O": 0.94, "Si": 0.0, "Hf": 0.05, "Ge": 0.0, "Al": 0.0}, "lowest_empty_state_shares": {"O": 0.58, "Si": 0.01, "Hf": 0.16, "Ge": 0.22, "Al": 0.02}, "threshold_shift_V": 1.037, "largest_force_left_eV_per_angstrom": 0.083, "dopants": {"Al": {"effective_coordination_number": 4.27, "oxygen_bond_angstrom": 1.803, "share_of_its_oxygens_on_Si": 0.44, "share_of_its_oxygens_on_Hf": 0.56}, "Ge": {"effective_coordination_number": 4.02, "oxygen_bond_angstrom": 1.773, "share_of_its_oxygens_on_Si": 0.29, "share_of_its_oxygens_on_Hf": 0.57}}, "Si_O_Si_bridges": 42, "oxygens_on_one_Si": 12, "O_O_bonds": 0}, "structure_from_the_learned_potentials": {"cell_angstrom": [10.5, 10.5, 29.0], "elements": "O O Si O O O O O O O Si O O O Si Si O O Si Si O O Si Si O O Si O Si Si O Si Si Si Si Si O Si Si O Si O Si O O O O O Si O O O O O O Si O O O O O O O Si O O Si O O O O O O Hf Hf Hf O O O Hf O O O O O Hf O O O Hf Hf Hf O O O Hf O O O O O Hf O O O O O O O Hf O O O O Hf O Hf O O Hf Hf O O O Hf O O O O O Hf O Hf Hf Hf Hf O Hf O O O Hf O Hf O Ge Al Ge O O Ge O O O Ge O O Al O Al O O O O O Al", "tags": "1010001011010010111101101000001110001111111110101111000010000010000101112211222121112211111212222121121221212212111112122111222222211112111222211111111111111111111111", "positions_angstrom": [[8.517, 9.949, 12.654], [10.096, 2.97, 6.183], [1.285, 9.654, 11.405], [10.276, 7.886, 8.306], [8.275, 9.634, 7.663], [0.673, 5.413, 7.425], [4.745, 4.388, 10.368], [6.567, 9.819, 5.518], [0.71, 6.232, 9.85], [0.581, 8.183, 11.667], [7.968, 6.648, 6.532], [7.39, 7.282, 12.933], [10.433, 0.871, 7.728], [6.603, 4.826, 8.524], [6.423, 7.569, 11.673], [10.237, 1.318, 6.173], [6.618, 9.081, 14.999], [8.345, 2.359, 12.834], [8.47, 2.511, 11.227], [1.172, 6.71, 11.307], [8.426, 7.992, 5.676], [0.716, 0.188, 12.5], [3.935, 2.16, 12.735], [3.906, 7.888, 8.082], [2.77, 6.77, 11.235], [9.047, 0.356, 5.548], [1.273, 0.52, 8.558], [5.052, 3.951, 6.702], [8.095, 9.594, 6.05], [8.754, 8.41, 8.615], [3.214, 3.329, 13.695], [3.696, 8.084, 11.147], [3.56, 3.299, 9.988], [2.573, 0.771, 6.019], [4.541, 2.48, 7.153], [5.128, 10.182, 6.183], [2.866, 9.367, 11.668], [8.083, 4.913, 15.057], [8.031, 9.966, 11.113], [8.889, 9.015, 10.096], [6.337, 4.746, 10.127], [4.891, 7.718, 12.154], [0.178, 5.213, 13.87], [2.04, 4.065, 9.822], [0.772, 5.666, 12.477], [2.347, 10.496, 7.454], [3.322, 2.292, 11.238], [4.578, 6.407, 7.933], [0.523, 3.251, 9.628], [9.075, 5.075, 13.764], [6.595, 6.255, 10.732], [10.057, 2.915, 10.91], [7.896, 7.128, 8.101], [5.435, 1.147, 6.865], [3.135, 2.264, 6.357], [9.962, 4.317, 7.145], [8.074, 1.021, 10.595], [4.354, 2.448, 8.76], [2.32, 7.533, 7.843], [6.473, 6.124, 6.175], [8.878, 5.3, 6.422], [1.109, 0.936, 5.338], [4.134, 8.375, 9.609], [0.96, 6.769, 8.318], [9.624, 3.639, 8.592], [4.681, 8.892, 7.068], [5.628, 5.337, 7.326], [1.443, 1.967, 9.201], [3.78, 10.468, 5.259], [6.661, 9.069, 11.053], [0.436, 6.221, 15.209], [1.147, 10.017, 9.818], [5.839, 5.644, 21.73], [7.093, 2.142, 23.312], [9.913, 10.243, 14.021], [5.728, 2.336, 19.603], [8.562, 5.647, 21.917], [5.839, 2.143, 21.73], [5.801, 0.394, 23.687], [3.563, 7.488, 18.049], [5.8, 7.399, 23.686], [10.162, 8.508, 17.294], [6.669, 2.815, 17.708], [9.474, 2.145, 18.113], [0.547, 3.895, 23.678], [9.678, 7.395, 22.205], [7.258, 7.461, 19.929], [7.674, 6.428, 15.559], [5.469, 0.403, 20.022], [9.624, 0.009, 17.769], [8.775, 7.447, 18.5], [7.096, 9.141, 23.312], [3.41, 9.424, 18.651], [3.314, 2.146, 21.926], [5.842, 9.14, 21.728], [9.676, 3.895, 22.204], [0.547, 0.394, 23.679], [4.779, 5.654, 17.994], [8.563, 9.144, 21.918], [4.606, 4.024, 20.049], [2.221, 7.554, 16.68], [4.426, 7.398, 22.216], [9.992, 7.13, 19.986], [8.243, 7.393, 23.735], [2.988, 3.895, 23.738], [9.027, 4.212, 16.214], [5.8, 3.897, 23.687], [9.804, 3.889, 20.031], [8.241, 3.895, 23.73], [1.838, 9.144, 23.312], [2.486, 6.017, 18.964], [0.546, 7.395, 23.679], [1.773, 3.631, 19.418], [5.49, 2.473, 12.622], [6.094, 5.731, 19.6], [1.19, 0.731, 18.21], [0.388, 2.054, 19.613], [0.59, 5.639, 21.722], [6.827, 3.991, 14.738], [1.84, 5.643, 23.31], [7.095, 5.645, 23.311], [10.257, 5.428, 17.921], [7.641, 5.776, 18.189], [9.47, 0.426, 15.855], [9.677, 0.396, 22.206], [3.311, 9.147, 21.926], [2.987, 0.396, 23.741], [3.312, 5.646, 21.924], [0.586, 2.143, 21.724], [8.243, 0.394, 23.733], [4.428, 0.396, 22.217], [3.873, 2.097, 18.623], [6.042, 9.039, 19.539], [0.756, 5.467, 19.684], [3.094, 0.521, 17.618], [4.428, 3.897, 22.215], [4.732, 7.439, 19.991], [3.404, 4.144, 18.276], [1.972, 4.075, 16.709], [0.588, 9.14, 21.724], [8.56, 2.144, 21.918], [1.84, 2.144, 23.31], [2.986, 7.395, 23.739], [8.501, 3.917, 18.318], [1.234, 9.395, 14.808], [2.531, 3.099, 15.262], [6.834, 2.563, 13.666], [5.773, 2.222, 16.306], [5.402, 0.592, 17.155], [7.131, 3.866, 19.851], [7.77, 7.833, 14.515], [3.779, 9.742, 15.816], [3.585, 0.745, 13.409], [7.949, 9.424, 18.43], [5.497, 9.557, 16.213], [9.808, 0.446, 20.046], [9.434, 8.365, 14.658], [0.705, 7.98, 15.854], [0.768, 3.874, 14.641], [2.665, 10.45, 14.602], [4.247, 3.166, 16.303], [6.48, 1.427, 14.977], [7.417, 3.664, 10.709], [2.255, 1.384, 15.698], [5.525, 8.363, 17.529], [0.319, 4.764, 16.341]]}, "structure_after_r2SCAN": {"cell_angstrom": [10.5, 10.5, 29.0], "elements": "O O Si O O O O O O O Si O O O Si Si O O Si Si O O Si Si O O Si O Si Si O Si Si Si Si Si O Si Si O Si O Si O O O O O Si O O O O O O Si O O O O O O O Si O O Si O O O O O O Hf Hf Hf O O O Hf O O O O O Hf O O O Hf Hf Hf O O O Hf O O O O O Hf O O O O O O O Hf O O O O Hf O Hf O O Hf Hf O O O Hf O O O O O Hf O Hf Hf Hf Hf O Hf O O O Hf O Hf O Ge Al Ge O O Ge O O O Ge O O Al O Al O O O O O Al", "tags": "1010001011010010111101101000001110001111111110101111000010000010000101112211222121112211111212222121121221212212111112122111222222211112111222211111111111111111111111", "positions_angstrom": [[8.566, 9.967, 12.634], [10.096, 2.97, 6.183], [1.333, 9.665, 11.382], [10.276, 7.886, 8.306], [8.275, 9.634, 7.663], [0.673, 5.413, 7.425], [4.756, 4.41, 10.355], [6.567, 9.819, 5.518], [0.72, 6.242, 9.85], [0.634, 8.196, 11.678], [7.968, 6.648, 6.532], [7.443, 7.292, 12.895], [10.433, 0.871, 7.728], [6.603, 4.826, 8.524], [6.45, 7.598, 11.659], [10.237, 1.318, 6.173], [6.765, 9.128, 14.955], [8.4, 2.396, 12.814], [8.5, 2.547, 11.21], [1.222, 6.729, 11.285], [8.426, 7.992, 5.676], [0.775, 0.226, 12.452], [3.999, 2.2, 12.688], [3.906, 7.888, 8.082], [2.815, 6.802, 11.18], [9.047, 0.356, 5.548], [1.273, 0.52, 8.558], [5.052, 3.951, 6.702], [8.095, 9.594, 6.05], [8.754, 8.41, 8.615], [3.29, 3.366, 13.659], [3.743, 8.113, 11.128], [3.572, 3.324, 9.965], [2.573, 0.771, 6.019], [4.541, 2.48, 7.153], [5.128, 10.182, 6.183], [2.912, 9.388, 11.662], [8.162, 4.949, 14.985], [8.053, 9.997, 11.104], [8.891, 9.024, 10.092], [6.347, 4.77, 10.125], [4.922, 7.744, 12.155], [0.258, 5.211, 13.814], [2.052, 4.075, 9.77], [0.874, 5.655, 12.436], [2.347, 10.496, 7.454], [3.341, 2.327, 11.217], [4.578, 6.407, 7.933], [0.534, 3.261, 9.617], [9.153, 5.116, 13.693], [6.597, 6.285, 10.717], [10.081, 2.96, 10.909], [7.896, 7.128, 8.101], [5.435, 1.147, 6.865], [3.135, 2.264, 6.357], [9.962, 4.317, 7.145], [8.104, 1.052, 10.589], [4.354, 2.448, 8.76], [2.32, 7.533, 7.843], [6.473, 6.124, 6.175], [8.878, 5.3, 6.422], [1.109, 0.936, 5.338], [4.177, 8.401, 9.594], [0.96, 6.769, 8.318], [9.624, 3.639, 8.592], [4.681, 8.892, 7.068], [5.628, 5.337, 7.326], [1.428, 1.952, 9.231], [3.78, 10.468, 5.259], [6.673, 9.112, 11.067], [0.527, 6.218, 15.148], [1.171, 9.988, 9.796], [5.992, 5.629, 21.641], [7.247, 2.127, 23.222], [9.989, 10.267, 13.97], [5.849, 2.31, 19.517], [8.715, 5.631, 21.828], [5.993, 2.128, 21.64], [5.955, 0.378, 23.597], [3.671, 7.475, 17.953], [5.953, 7.384, 23.597], [10.277, 8.503, 17.214], [6.752, 2.82, 17.63], [9.597, 2.143, 18.027], [0.7, 3.88, 23.589], [9.831, 7.379, 22.115], [7.392, 7.438, 19.844], [7.799, 6.467, 15.518], [5.59, 0.38, 19.931], [9.744, -0.006, 17.7], [8.895, 7.424, 18.412], [7.249, 9.126, 23.222], [3.504, 9.405, 18.565], [3.467, 2.13, 21.836], [5.995, 9.124, 21.639], [9.83, 3.879, 22.114], [0.701, 0.379, 23.59], [4.891, 5.637, 17.904], [8.717, 9.128, 21.828], [4.742, 4.012, 19.956], [2.328, 7.56, 16.589], [4.579, 7.382, 22.127], [10.12, 7.12, 19.895], [8.396, 7.377, 23.645], [3.142, 3.879, 23.649], [9.096, 4.216, 16.131], [5.954, 3.882, 23.597], [9.928, 3.885, 19.949], [8.394, 3.879, 23.641], [1.992, 9.128, 23.222], [2.594, 6.012, 18.876], [0.7, 7.379, 23.59], [1.895, 3.624, 19.352], [5.548, 2.528, 12.561], [6.21, 5.713, 19.506], [1.305, 0.718, 18.137], [0.507, 2.054, 19.52], [0.743, 5.623, 21.633], [6.881, 4.072, 14.651], [1.993, 5.627, 23.221], [7.248, 5.629, 23.222], [10.354, 5.414, 17.842], [7.752, 5.755, 18.118], [9.578, 0.443, 15.805], [9.83, 0.38, 22.116], [3.465, 9.132, 21.836], [3.141, 0.38, 23.652], [3.466, 5.631, 21.835], [0.74, 2.127, 21.634], [8.396, 0.378, 23.644], [4.581, 0.38, 22.128], [3.978, 2.072, 18.563], [6.186, 9.021, 19.45], [0.867, 5.457, 19.596], [3.201, 0.505, 17.54], [4.581, 3.882, 22.125], [4.868, 7.422, 19.898], [3.514, 4.13, 18.205], [2.044, 4.059, 16.654], [0.742, 9.124, 21.634], [8.713, 2.128, 21.828], [1.994, 2.129, 23.221], [3.139, 7.379, 23.65], [8.606, 3.895, 18.239], [1.329, 9.404, 14.733], [2.603, 3.092, 15.212], [6.884, 2.629, 13.61], [5.842, 2.22, 16.245], [5.495, 0.589, 17.074], [7.26, 3.837, 19.776], [7.884, 7.858, 14.453], [3.883, 9.746, 15.726], [3.676, 0.784, 13.362], [8.062, 9.413, 18.355], [5.593, 9.558, 16.134], [9.925, 0.45, 19.964], [9.546, 8.374, 14.588], [0.807, 7.981, 15.764], [0.83, 3.864, 14.581], [2.753, 10.458, 14.525], [4.319, 3.157, 16.244], [6.559, 1.476, 14.901], [7.44, 3.707, 10.718], [2.331, 1.376, 15.634], [5.629, 8.361, 17.441], [0.396, 4.75, 16.267]]}, "run_times": ["melt and quench of 2 cells with the learned potential PET-MAD, 64 runs (166 atoms): 2,075 to 5,449 s each on 4 vCPUs (AMD EPYC, Intel Xeon).", "r²SCAN relaxation, 128 runs (166 atoms): 101 to 726 s each on 16 vCPUs (AMD EPYC, Intel Xeon).", "HSE06 single point, 4 runs (166 atoms): 355 to 490 s each on 16 vCPUs (AMD EPYC)."]}